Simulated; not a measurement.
{"formula": "Pd4GeSe8", "space_group": "R-3m", "property": "band gap", "method": {"name": "HSE06, without phonons or spin–orbit coupling", "program": "dft", "known_error": "In our tests HSE06 closed several narrow gaps, of up to 0.3 eV, and an optical one of 0.75 eV. A zero can also be false where the real crystal has a lower symmetry."}, "notes": ["The calculation keeps the crystal's symmetry, so it could miss a gap that needs orbitals or charges to order, or atoms to pair."], "values": {"band_gap_eV": 0.0}, "structure": {"cell": {"a": 7.472, "c": 17.909}, "sites": [["Pd", "3a", 0, 0, 0], ["Pd", "9e", 0.5, 0, 0], ["Ge", "3b", 0, 0, 0.5], ["Se", "6c", 0, 0, 0.2591], ["Se", "18h", 0.1618, 0.8382, 0.5907]], "relaxed_in": "r²SCAN", "starting_structure": "a calculated one from the Alexandria database"}, "ground_state": {"method": "r²SCAN", "program": "dft", "energy_above_hull_meV_per_atom": 88, "band_gap_eV": 0.0, "magnetic_order": "none"}, "run_times": {"this_property": ["HSE06 single point with band energies (13 atoms, 4×4×4 k-mesh, bands at 5 k-points): 2.5 min on 16 vCPUs (Intel Xeon).", "HSE06 single point (13 atoms, 4×4×4 k-mesh): 49 s on 16 vCPUs (Intel Xeon).", "Together these used 53 vCPU-minutes."]}}